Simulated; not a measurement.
{"series": "Wet etching of Si(OH)₃–OSi(OH)₃, with 2 further water molecules", "what_changes": "the etchant", "about": "These values are gathered from the members' own records, and the series may have further members that aren't given here. A pair of members is compared in the methods that have both. The methods disagree on it if two put it in opposite orders, each by more than any stated margin, and it's otherwise too close to tell if one is within that margin. Signs are counted likewise. A percentage is null where the mean size is within the margin. Agreement between methods doesn't show that they're right.", "quantities": [{"quantity": "the free-energy barrier at 25 °C, in kJ/mol, as the largest rise from the separate reactants, their complex or an intermediate", "methods_and_checks": ["Each cluster is a free molecule, whose name gives the bond that breaks after a dash, or as atoms 1 and 2 of its SMILES, and one step's rate isn't a film's etch rate. The functionals' values are def2-TZVPD single points by PySCF 2.15.1, in SMD water unless another continuum is named, on B3LYP-D4's structures, which a learned potential proposed, and with B3LYP-D4's vibrations. Any CCSD(T) is Psi4 1.11's DLPNO, with MP2's correction to the basis limit and ωB97M-V's solvation. The separate reactants are the cluster alone, and the etchant with its waters, each at 1 mol/L but for water, which is pure. Every method's barrier is along the path whose top is the lowest found by ωB97M-V, though it may start from a minimum beside that path, and every method's highest free energy is on that same path, which needn't be the lowest by the other methods. These calculations missed their check against measurements. ωB97M-V's barriers are 13 kJ/mol (17%) off on average for molecules in water, and order 49 of 53 clearly different pairs rightly, but its differences are about as far off as the measured ones are large. Against films' etch rates it's 27 kJ/mol (30%) off for Si, Ge and their compounds, and 44 (54%) too low for metals' oxides. It orders only 24 of 35 clear pairs of films rightly, and wrongly makes nitride faster than silica in dilute HF, and Ge slower than Si in H₂O₂.", {"for": ["OH⁻", "H₃O⁺ (hydrolysis)"], "about": "Water's own path also runs in such a bath, so a barrier above water's doesn't mean that this etchant slows the step."}, {"for": ["H₃O⁺ (hydrolysis)"], "about": "H₃O⁺ has to stay beside the bond, and one of its own few waters attacks, so its barrier is probably higher than in a bath. "}], "members": [{"member": "water", "note": "Associative.", "ωB97M-V": 88.5, "PBE0-D3(BJ)": 90.4, "r²SCAN-D4": 82.5, "LC-ωPBE-D3(BJ)": 89.4, "ωB97M-V in C-PCM": 94.2}, {"member": "OH⁻", "note": "Associative.", "ωB97M-V": 44.0, "PBE0-D3(BJ)": 48.2, "r²SCAN-D4": 47.2, "LC-ωPBE-D3(BJ)": 43.2, "CCSD(T)": 47.8, "ωB97M-V in C-PCM": 44.8}, {"member": "H₃O⁺ (hydrolysis)", "note": "Associative.", "PBE0-D3(BJ)": 85.4, "LC-ωPBE-D3(BJ)": 86.8, "ωB97M-V in C-PCM": 73.7}, {"member": "HF", "note": "Associative.", "ωB97M-V": 57.1, "PBE0-D3(BJ)": 57.2, "r²SCAN-D4": 48.1, "LC-ωPBE-D3(BJ)": 60.8, "CCSD(T)": 69.3, "ωB97M-V in C-PCM": 65.2}, {"member": "F⁻", "note": "Associative.", "ωB97M-V": 55.5, "PBE0-D3(BJ)": 65.9, "r²SCAN-D4": 60.4, "LC-ωPBE-D3(BJ)": 64.1, "CCSD(T)": 54.0, "ωB97M-V in C-PCM": 56.2}, {"member": "HF₂⁻", "note": "Associative.", "ωB97M-V": 42.7, "PBE0-D3(BJ)": 50.5, "r²SCAN-D4": 46.9, "LC-ωPBE-D3(BJ)": 50.9, "ωB97M-V in C-PCM": 45.3}, {"member": "H₃PO₄", "note": "Associative.", "ωB97M-V": 73.0, "LC-ωPBE-D3(BJ)": 77.9, "ωB97M-V in C-PCM": 69.3}]}, {"quantity": "the path's highest free energy above the separate reactants at 25 °C, in kJ/mol", "methods_and_checks": ["Each cluster is a free molecule, whose name gives the bond that breaks after a dash, or as atoms 1 and 2 of its SMILES, and one step's rate isn't a film's etch rate. The functionals' values are def2-TZVPD single points by PySCF 2.15.1, in SMD water unless another continuum is named, on B3LYP-D4's structures, which a learned potential proposed, and with B3LYP-D4's vibrations. Any CCSD(T) is Psi4 1.11's DLPNO, with MP2's correction to the basis limit and ωB97M-V's solvation. The separate reactants are the cluster alone, and the etchant with its waters, each at 1 mol/L but for water, which is pure. Every method's barrier is along the path whose top is the lowest found by ωB97M-V, though it may start from a minimum beside that path, and every method's highest free energy is on that same path, which needn't be the lowest by the other methods. These calculations missed their check against measurements. ωB97M-V's barriers are 13 kJ/mol (17%) off on average for molecules in water, and order 49 of 53 clearly different pairs rightly, but its differences are about as far off as the measured ones are large. Against films' etch rates it's 27 kJ/mol (30%) off for Si, Ge and their compounds, and 44 (54%) too low for metals' oxides. It orders only 24 of 35 clear pairs of films rightly, and wrongly makes nitride faster than silica in dilute HF, and Ge slower than Si in H₂O₂.", {"for": ["OH⁻", "H₃O⁺ (hydrolysis)"], "about": "Water's own path also runs in such a bath, so a barrier above water's doesn't mean that this etchant slows the step."}, {"for": ["H₃O⁺ (hydrolysis)"], "about": "H₃O⁺ has to stay beside the bond, and one of its own few waters attacks, so its barrier is probably higher than in a bath. "}], "members": [{"member": "water", "ωB97M-V": 88.5, "PBE0-D3(BJ)": 84.6, "r²SCAN-D4": 74.7, "LC-ωPBE-D3(BJ)": 89.4, "ωB97M-V in C-PCM": 93.6}, {"member": "OH⁻", "ωB97M-V": 6.1, "PBE0-D3(BJ)": 5.4, "r²SCAN-D4": 0.9, "LC-ωPBE-D3(BJ)": 9.7, "CCSD(T)": 11.1, "ωB97M-V in C-PCM": -3.1}, {"member": "H₃O⁺ (hydrolysis)", "PBE0-D3(BJ)": 85.4, "LC-ωPBE-D3(BJ)": 86.8, "ωB97M-V in C-PCM": 73.7}, {"member": "HF", "ωB97M-V": 57.1, "PBE0-D3(BJ)": 57.2, "r²SCAN-D4": 47.2, "LC-ωPBE-D3(BJ)": 60.8, "CCSD(T)": 69.3, "ωB97M-V in C-PCM": 65.2}, {"member": "F⁻", "ωB97M-V": 35.2, "PBE0-D3(BJ)": 38.2, "r²SCAN-D4": 28.0, "LC-ωPBE-D3(BJ)": 48.2, "CCSD(T)": 36.3, "ωB97M-V in C-PCM": 29.3}, {"member": "HF₂⁻", "ωB97M-V": 41.7, "PBE0-D3(BJ)": 44.3, "r²SCAN-D4": 32.4, "LC-ωPBE-D3(BJ)": 50.9, "ωB97M-V in C-PCM": 41.5}, {"member": "H₃PO₄", "ωB97M-V": 73.0, "LC-ωPBE-D3(BJ)": 77.9, "ωB97M-V in C-PCM": 69.3}]}, {"quantity": "the free energy of the whole reaction with the neutral reagent, between separate molecules with no explicit water at 25 °C, in kJ/mol", "methods_and_checks": ["Each cluster is a free molecule, whose name gives the bond that breaks after a dash, or as atoms 1 and 2 of its SMILES, and one step's rate isn't a film's etch rate. The functionals' values are def2-TZVPD single points by PySCF 2.15.1, in SMD water unless another continuum is named, on B3LYP-D4's structures, which a learned potential proposed, and with B3LYP-D4's vibrations. Any CCSD(T) is Psi4 1.11's DLPNO, with MP2's correction to the basis limit and ωB97M-V's solvation. The separate reactants are the cluster alone, and the etchant with its waters, each at 1 mol/L but for water, which is pure.", "Against eight measured equilibria, ωB97M-V's net reactions are 28 kJ/mol (109%) too favourable for the four in which HF replaces a borate's OH, and 6 (47%) off on average for the rest.", {"for": ["HF"], "about": "Against the NBS tables (Wagman et al., J. Phys. Chem. Ref. Data 11, Suppl. 2, 1982), ωB97M-V in SMD hydrates a lone HF 14 kJ/mol (43%) too weakly, and a water 4 kJ/mol (16%) too strongly, which by itself makes the side with HF too high."}], "members": [{"member": "water", "ωB97M-V": 0.0, "PBE0-D3(BJ)": 0.2, "r²SCAN-D4": -0.7, "LC-ωPBE-D3(BJ)": 1.8, "CCSD(T)": 1.7, "ωB97M-V in C-PCM": 1.0}, {"member": "HF", "ωB97M-V": -34.1, "PBE0-D3(BJ)": -32.7, "r²SCAN-D4": -37.0, "LC-ωPBE-D3(BJ)": -31.2, "CCSD(T)": -33.4, "ωB97M-V in C-PCM": -30.8}, {"member": "H₃PO₄", "ωB97M-V": 7.5, "PBE0-D3(BJ)": 7.2, "r²SCAN-D4": 7.6, "LC-ωPBE-D3(BJ)": 7.4, "CCSD(T)": 7.5, "ωB97M-V in C-PCM": 6.6}], "agreement": {"margin": 4.0, "all methods": {"on_each_member's_sign": {"agree": 2, "disagree": 0, "too_close_to_tell": 1}, "on_each_pair's_order": {"agree": 3, "disagree": 0}}, "PBE0-D3(BJ) against ωB97M-V": {"on_each_member's_sign": {"agree": 2, "disagree": 0, "too_close_to_tell": 1}, "on_each_pair's_order": {"agree": 3, "disagree": 0}, "mean_difference": 0.433, "mean_absolute_difference_as_percent_of_the_mean_size": 4.6, "mean_absolute_difference_in_changes_between_members_as_percent_of_their_mean_size": 4.1}, "r²SCAN-D4 against ωB97M-V": {"on_each_member's_sign": {"agree": 2, "disagree": 0, "too_close_to_tell": 1}, "on_each_pair's_order": {"agree": 3, "disagree": 0}, "mean_difference": -1.17, "mean_absolute_difference_as_percent_of_the_mean_size": 8.9, "mean_absolute_difference_in_changes_between_members_as_percent_of_their_mean_size": 7.2}, "LC-ωPBE-D3(BJ) against ωB97M-V": {"on_each_member's_sign": {"agree": 2, "disagree": 0, "too_close_to_tell": 1}, "on_each_pair's_order": {"agree": 3, "disagree": 0}, "mean_difference": 1.53, "mean_absolute_difference_as_percent_of_the_mean_size": 11.5, "mean_absolute_difference_in_changes_between_members_as_percent_of_their_mean_size": 7.2}, "CCSD(T) against ωB97M-V": {"on_each_member's_sign": {"agree": 2, "disagree": 0, "too_close_to_tell": 1}, "on_each_pair's_order": {"agree": 3, "disagree": 0}, "mean_difference": 0.8, "mean_absolute_difference_as_percent_of_the_mean_size": 5.8, "mean_absolute_difference_in_changes_between_members_as_percent_of_their_mean_size": 4.1}, "ωB97M-V in C-PCM against ωB97M-V": {"on_each_member's_sign": {"agree": 2, "disagree": 0, "too_close_to_tell": 1}, "on_each_pair's_order": {"agree": 3, "disagree": 0}, "mean_difference": 1.13, "mean_absolute_difference_as_percent_of_the_mean_size": 12.5, "mean_absolute_difference_in_changes_between_members_as_percent_of_their_mean_size": 10.1}}}]}